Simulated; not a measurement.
{"series": "GaN with 3n Zr on cation sites and n cation vacancies, in a cell of 48 formula units, stress-free", "what_changes": "the number n", "about": "These values are gathered from the members' own records, and the series may have further members that aren't given here. A pair of members is compared in the methods that have both. The methods disagree on it if two put it in opposite orders, each by more than any stated margin, and it's otherwise too close to tell if one is within that margin. Signs are counted likewise. A percentage is null where the mean size is within the margin. Agreement between methods doesn't show that they're right.", "quantities": [{"quantity": "the rock salt phase's energy over the wurtzite phase's, in meV per formula unit", "methods_and_checks": ["DFT, from structures that the learned potential PET-MAD proposed. Each semilocal functional has its own relaxations, and any other method is a single point on those of r²SCAN+rVV10. Rock salt's cations are always quasi-random. The nearest checks against measurements follow, for r²SCAN+rVV10. The dopant's share past which rock salt is lower than wurtzite, against where it first appears in films: 33% off on 4 values (mark 25%). This missed our marks. It's 49% against 35 to 40% in AlScN, 37% against 58% in ZnMgO, and 19% against 30% in AlCrN."], "members": [{"member": "n = 0 (Ga48N48)", "r²SCAN+rVV10": 891.3, "r²SCAN": 947.1, "PBEsol": 860.5, "LDA": 880.6, "HSE06": 955.1, "RPA@r²SCAN": 882.7}, {"member": "n = 1 (Ga44Zr3N48)", "r²SCAN+rVV10": 717.5, "r²SCAN": 772.8, "PBEsol": 684.6, "LDA": 696.8, "HSE06": 779.9}, {"member": "n = 2 (Ga40Zr6N48)", "r²SCAN+rVV10": 583.3, "r²SCAN": 635.2, "PBEsol": 549.8, "LDA": 556.3, "HSE06": 640.9}, {"member": "n = 3 (Ga36Zr9N48)", "note": "The wurtzite phase isn't kept in r²SCAN.", "r²SCAN+rVV10": 436.0, "PBEsol": 404.4, "LDA": 404.8, "HSE06": 489.0}], "agreement": {"margin": 2.0, "all methods": {"on_each_member's_sign": {"agree": 4, "disagree": 0}, "on_each_pair's_order": {"agree": 6, "disagree": 0}}, "PBEsol against r²SCAN+rVV10": {"on_each_member's_sign": {"agree": 4, "disagree": 0}, "on_each_pair's_order": {"agree": 6, "disagree": 0}, "mean_difference": -32.2, "mean_absolute_difference_as_percent_of_the_mean_size": 4.9, "mean_absolute_difference_in_changes_between_members_as_percent_of_their_mean_size": 0.6}, "LDA against r²SCAN+rVV10": {"on_each_member's_sign": {"agree": 4, "disagree": 0}, "on_each_pair's_order": {"agree": 6, "disagree": 0}, "mean_difference": -22.4, "mean_absolute_difference_as_percent_of_the_mean_size": 3.4, "mean_absolute_difference_in_changes_between_members_as_percent_of_their_mean_size": 4.5}, "HSE06 against r²SCAN+rVV10": {"on_each_member's_sign": {"agree": 4, "disagree": 0}, "on_each_pair's_order": {"agree": 6, "disagree": 0}, "mean_difference": 59.2, "mean_absolute_difference_as_percent_of_the_mean_size": 9.0, "mean_absolute_difference_in_changes_between_members_as_percent_of_their_mean_size": 2.5}, "r²SCAN against r²SCAN+rVV10": {"on_each_member's_sign": {"agree": 3, "disagree": 0}, "on_each_pair's_order": {"agree": 3, "disagree": 0}, "mean_difference": 54.3, "mean_absolute_difference_as_percent_of_the_mean_size": 7.4, "mean_absolute_difference_in_changes_between_members_as_percent_of_their_mean_size": 1.3}}}, {"quantity": "the wurtzite phase's gap, in eV", "methods_and_checks": ["DFT, from structures that the learned potential PET-MAD proposed. Each semilocal functional has its own relaxations, and any other method is a single point on those of r²SCAN+rVV10. The gap counts a defect's level. The nearest checks against measurements follow. The HSE06 gap, against AlScN, AlBN, AlYN and ZnMgO films: 12% off on 13 values (mark 10%); the changes are 39% off; 7 of 8 go the right way. This missed our marks."], "members": [{"member": "n = 0 (Ga48N48)", "r²SCAN+rVV10": 2.37, "r²SCAN": 2.36, "PBEsol": 1.89, "LDA": 2.13, "HSE06": 3.26, "G₀W₀@r²SCAN": 3.6}, {"member": "n = 1 (Ga44Zr3N48)", "r²SCAN+rVV10": 1.37, "r²SCAN": 1.36, "PBEsol": 0.93, "LDA": 1.12, "HSE06": 2.26}, {"member": "n = 2 (Ga40Zr6N48)", "r²SCAN+rVV10": 1.98, "r²SCAN": 1.95, "PBEsol": 1.51, "LDA": 1.71, "HSE06": 2.85}, {"member": "n = 3 (Ga36Zr9N48)", "note": "The wurtzite phase isn't kept in r²SCAN.", "r²SCAN+rVV10": 1.89, "PBEsol": 1.45, "LDA": 1.6, "HSE06": 2.73}], "agreement": {"margin": 0.03, "all methods": {"on_each_member's_sign": {"agree": 4, "disagree": 0}, "on_each_pair's_order": {"agree": 6, "disagree": 0}}, "PBEsol against r²SCAN+rVV10": {"on_each_member's_sign": {"agree": 4, "disagree": 0}, "on_each_pair's_order": {"agree": 6, "disagree": 0}, "mean_difference": -0.458, "mean_absolute_difference_as_percent_of_the_mean_size": 24.0, "mean_absolute_difference_in_changes_between_members_as_percent_of_their_mean_size": 4.9}, "LDA against r²SCAN+rVV10": {"on_each_member's_sign": {"agree": 4, "disagree": 0}, "on_each_pair's_order": {"agree": 6, "disagree": 0}, "mean_difference": -0.263, "mean_absolute_difference_as_percent_of_the_mean_size": 13.8, "mean_absolute_difference_in_changes_between_members_as_percent_of_their_mean_size": 5.5}, "HSE06 against r²SCAN+rVV10": {"on_each_member's_sign": {"agree": 4, "disagree": 0}, "on_each_pair's_order": {"agree": 6, "disagree": 0}, "mean_difference": 0.872, "mean_absolute_difference_as_percent_of_the_mean_size": 45.9, "mean_absolute_difference_in_changes_between_members_as_percent_of_their_mean_size": 5.5}, "r²SCAN against r²SCAN+rVV10": {"on_each_member's_sign": {"agree": 3, "disagree": 0}, "on_each_pair's_order": {"agree": 3, "disagree": 0}, "mean_difference": -0.0167, "mean_absolute_difference_as_percent_of_the_mean_size": 0.9, "mean_absolute_difference_in_changes_between_members_as_percent_of_their_mean_size": 2.0}}}, {"quantity": "the barrier to uniform reversal by the layered hexagonal structure, in meV per formula unit", "methods_and_checks": ["DFT, from structures that the learned potential PET-MAD proposed. Each semilocal functional has its own relaxations, and any other method is a single point on those of r²SCAN+rVV10. A barrier is its top over the starting state, so it leaves out the larger climb from any lower structure on the way. Barriers have no measured values. The nearest checks against measurements follow, for r²SCAN+rVV10. The steepest slope of a uniform reversal's energy against its polarisation, in stress-free cells, against alloy films' coercive fields: 4.0 times as large on 9 values (mark 50%). This missed our marks. In clamped AlScN it's 6 times. Films switch by nuclei and moving walls. That slope's relative changes, against those of coercive fields: the changes are 39% off; 12 of 14 go the right way. This met our marks."], "members": [{"member": "n = 0 (Ga48N48)", "r²SCAN+rVV10": 490.2, "r²SCAN": 495.4, "PBEsol": 468.1, "LDA": 487.0, "HSE06": 489.7, "RPA@r²SCAN": 488.3}, {"member": "n = 1 (Ga44Zr3N48)", "r²SCAN+rVV10": 380.7, "r²SCAN": 386.4, "PBEsol": 360.2, "LDA": 374.1, "HSE06": 380.7}, {"member": "n = 2 (Ga40Zr6N48)", "r²SCAN+rVV10": 313.3, "r²SCAN": 319.5, "PBEsol": 293.3, "LDA": 304.3, "HSE06": 313.1}, {"member": "n = 3 (Ga36Zr9N48)", "note": "The wurtzite phase isn't kept in r²SCAN. Its own record lists a doubt. On the route by the layered hexagonal structure, in r²SCAN+rVV10, PBEsol and LDA, an atom ends on another site than its own, as when it fills a vacancy. That hop is part of the route's energies and of the charge that it moves.", "r²SCAN+rVV10": 296.2, "PBEsol": 278.4, "LDA": 286.4, "HSE06": 299.1}], "agreement": {"margin": 2.0, "all methods": {"on_each_member's_sign": {"agree": 4, "disagree": 0}, "on_each_pair's_order": {"agree": 6, "disagree": 0}}, "PBEsol against r²SCAN+rVV10": {"on_each_member's_sign": {"agree": 4, "disagree": 0}, "on_each_pair's_order": {"agree": 6, "disagree": 0}, "mean_difference": -20.1, "mean_absolute_difference_as_percent_of_the_mean_size": 5.4, "mean_absolute_difference_in_changes_between_members_as_percent_of_their_mean_size": 2.1}, "LDA against r²SCAN+rVV10": {"on_each_member's_sign": {"agree": 4, "disagree": 0}, "on_each_pair's_order": {"agree": 6, "disagree": 0}, "mean_difference": -7.15, "mean_absolute_difference_as_percent_of_the_mean_size": 1.9, "mean_absolute_difference_in_changes_between_members_as_percent_of_their_mean_size": 3.4}, "HSE06 against r²SCAN+rVV10": {"on_each_member's_sign": {"agree": 4, "disagree": 0}, "on_each_pair's_order": {"agree": 6, "disagree": 0}, "mean_difference": 0.55, "mean_absolute_difference_as_percent_of_the_mean_size": 0.2, "mean_absolute_difference_in_changes_between_members_as_percent_of_their_mean_size": 1.6}, "r²SCAN against r²SCAN+rVV10": {"on_each_member's_sign": {"agree": 3, "disagree": 0}, "on_each_pair's_order": {"agree": 3, "disagree": 0}, "mean_difference": 5.7, "mean_absolute_difference_as_percent_of_the_mean_size": 1.4, "mean_absolute_difference_in_changes_between_members_as_percent_of_their_mean_size": 0.6}}}, {"quantity": "the barrier on the lowest free path found, in meV per formula unit", "methods_and_checks": ["DFT, from structures that the learned potential PET-MAD proposed. Each semilocal functional has its own relaxations, and any other method is a single point on those of r²SCAN+rVV10. A barrier is its top over the starting state, so it leaves out the larger climb from any lower structure on the way. On a free path the rows of atoms needn't reverse in step, so its barrier depends on the cell's size. The main method is r²SCAN+rVV10. The other methods have only the saddle that is highest in the main one. Barriers have no measured values. The nearest checks against measurements follow, for r²SCAN+rVV10. The steepest slope of a uniform reversal's energy against its polarisation, in stress-free cells, against alloy films' coercive fields: 4.0 times as large on 9 values (mark 50%). This missed our marks. In clamped AlScN it's 6 times. Films switch by nuclei and moving walls. That slope's relative changes, against those of coercive fields: the changes are 39% off; 12 of 14 go the right way. This met our marks."], "members": [{"member": "n = 0 (Ga48N48)", "r²SCAN+rVV10": 126.2, "r²SCAN": 120.0, "PBEsol": 118.5, "LDA": 126.6, "HSE06": 116.4}, {"member": "n = 1 (Ga44Zr3N48)", "r²SCAN+rVV10": 103.0, "r²SCAN": 97.9, "PBEsol": 96.5, "LDA": 103.3, "HSE06": 94.7}, {"member": "n = 2 (Ga40Zr6N48)", "r²SCAN+rVV10": 86.9, "r²SCAN": 82.4, "PBEsol": 82.0, "LDA": 87.4, "HSE06": 80.3}, {"member": "n = 3 (Ga36Zr9N48)", "note": "The wurtzite phase isn't kept in r²SCAN. The free path began as the route by the layered hexagonal structure. Its own record lists a doubt. On the route by the layered hexagonal structure, in r²SCAN+rVV10, PBEsol and LDA, an atom ends on another site than its own, as when it fills a vacancy. That hop is part of the route's energies and of the charge that it moves.", "r²SCAN+rVV10": 78.9, "PBEsol": 73.8, "LDA": 79.5, "HSE06": 69.6}], "agreement": {"margin": 2.0, "all methods": {"on_each_member's_sign": {"agree": 4, "disagree": 0}, "on_each_pair's_order": {"agree": 6, "disagree": 0}}, "PBEsol against r²SCAN+rVV10": {"on_each_member's_sign": {"agree": 4, "disagree": 0}, "on_each_pair's_order": {"agree": 6, "disagree": 0}, "mean_difference": -6.05, "mean_absolute_difference_as_percent_of_the_mean_size": 6.1, "mean_absolute_difference_in_changes_between_members_as_percent_of_their_mean_size": 6.2}, "LDA against r²SCAN+rVV10": {"on_each_member's_sign": {"agree": 4, "disagree": 0}, "on_each_pair's_order": {"agree": 6, "disagree": 0}, "mean_difference": 0.45, "mean_absolute_difference_as_percent_of_the_mean_size": 0.5, "mean_absolute_difference_in_changes_between_members_as_percent_of_their_mean_size": 0.6}, "HSE06 against r²SCAN+rVV10": {"on_each_member's_sign": {"agree": 4, "disagree": 0}, "on_each_pair's_order": {"agree": 6, "disagree": 0}, "mean_difference": -8.5, "mean_absolute_difference_as_percent_of_the_mean_size": 8.6, "mean_absolute_difference_in_changes_between_members_as_percent_of_their_mean_size": 6.7}, "r²SCAN against r²SCAN+rVV10": {"on_each_member's_sign": {"agree": 3, "disagree": 0}, "on_each_pair's_order": {"agree": 3, "disagree": 0}, "mean_difference": -5.27, "mean_absolute_difference_as_percent_of_the_mean_size": 5.0, "mean_absolute_difference_in_changes_between_members_as_percent_of_their_mean_size": 4.3}}}, {"quantity": "the polarisation that reverses by the layered hexagonal structure, in μC/cm²", "methods_and_checks": ["DFT, from structures that the learned potential PET-MAD proposed. Each semilocal functional has its own relaxations, and any other method is a single point on those of r²SCAN+rVV10. The nearest checks against measurements follow, for r²SCAN+rVV10. The polarisation, against the remanent one of AlScN, AlBN, AlYN, AlGdN, GaScN and ZnMgO films: 7% off on 15 values (mark 10%); the changes are 37% off; 6 of 6 go the right way. This met our marks."], "members": [{"member": "n = 0 (Ga48N48)", "r²SCAN+rVV10": 134.2, "r²SCAN": 133.5, "PBEsol": 133.7, "LDA": 136.6}, {"member": "n = 1 (Ga44Zr3N48)", "r²SCAN+rVV10": 127.9, "r²SCAN": 127.3, "PBEsol": 127.6, "LDA": 130.2}, {"member": "n = 2 (Ga40Zr6N48)", "r²SCAN+rVV10": 120.5, "r²SCAN": 120.3, "PBEsol": 120.3, "LDA": 122.4}, {"member": "n = 3 (Ga36Zr9N48)", "note": "The wurtzite phase isn't kept in r²SCAN. Its own record lists a doubt. On the route by the layered hexagonal structure, in r²SCAN+rVV10, PBEsol and LDA, an atom ends on another site than its own, as when it fills a vacancy. That hop is part of the route's energies and of the charge that it moves.", "r²SCAN+rVV10": 122.6, "PBEsol": 122.5, "LDA": 124.9}], "agreement": {"margin": 0.3, "all methods": {"on_each_member's_sign": {"agree": 4, "disagree": 0}, "on_each_pair's_order": {"agree": 6, "disagree": 0}}, "PBEsol against r²SCAN+rVV10": {"on_each_member's_sign": {"agree": 4, "disagree": 0}, "on_each_pair's_order": {"agree": 6, "disagree": 0}, "mean_difference": -0.275, "mean_absolute_difference_as_percent_of_the_mean_size": 0.2, "mean_absolute_difference_in_changes_between_members_as_percent_of_their_mean_size": 2.8}, "LDA against r²SCAN+rVV10": {"on_each_member's_sign": {"agree": 4, "disagree": 0}, "on_each_pair's_order": {"agree": 6, "disagree": 0}, "mean_difference": 2.23, "mean_absolute_difference_as_percent_of_the_mean_size": 1.8, "mean_absolute_difference_in_changes_between_members_as_percent_of_their_mean_size": 3.2}, "r²SCAN against r²SCAN+rVV10": {"on_each_member's_sign": {"agree": 3, "disagree": 0}, "on_each_pair's_order": {"agree": 3, "disagree": 0}, "mean_difference": -0.5, "mean_absolute_difference_as_percent_of_the_mean_size": 0.4, "mean_absolute_difference_in_changes_between_members_as_percent_of_their_mean_size": 3.6}}}]}